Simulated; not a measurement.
{"formula": "RaMg3Pb2", "space_group": "C2/m", "property": "electric field gradients and quadrupole couplings", "method": {"name": "r²SCAN", "program": "dft", "known_error": "In our tests on 74 crystals, 83 quadrupole couplings of various elements lay typically 10% from the measured ones, and within 25% four times in five, though small ones can be far off."}, "notes": ["The gradients are for atoms at rest. Vzz is the tensor's principal value of largest size. A coupling is the size of eQVzz/h, for the isotope's tabulated quadrupole moment Q (Stone, IAEA, INDC(NDS)-0833, 2021). A site's number counts its element's sites in the structure's order.", "Spin–orbit coupling is left out, which can move the gradients at and beside Pb. In our tests it moved some heavy elements' by next to nothing, and Bi's in Bi₂Se₃ by over half.", "We haven't compared a gradient at Ra, Pb1 and Pb2 with measurement, so the known error doesn't cover it.", "The remaining notes are on the crystal's structure and ground state.", "Nearly all the compounds of Ra from which the hull is built are copies of like elements' compounds, so a missing competing phase is likelier than usual."], "caution": "Some of these results are doubtful; see the notes after them.", "structure": {"cell": {"a": 18.503, "b": 4.821, "c": 9.24, "beta": 115.01}, "sites": [["Ra", "4i", 0.1417, 0, 0.0536], ["Mg", "4i", 0.0489, 0, 0.3886], ["Mg", "4i", 0.3149, 0, 0.5455], ["Mg", "4i", 0.4122, 0, 0.3535], ["Pb", "4i", 0.1993, 0, 0.6944], ["Pb", "4i", 0.4818, 0, 0.8064]], "relaxed_in": "r²SCAN", "starting_structure": "a guess, made by putting other elements into another crystal's structure, with its cell estimated from like compounds, by learned potentials and a fit to DFT's volumes"}, "values": {"sites": {"Ra": {"Vzz_1e21_V_per_m2": -6.5, "asymmetry": 0.96}, "Mg1": {"Vzz_1e21_V_per_m2": 1.71, "asymmetry": 0.34, "Vzz_axis": "at 81° to its shortest bond (to Pb)", "isotope": "25Mg", "quadrupole_coupling_size_MHz": 8.25, "highest_NQR_line_MHz": 2.42}, "Mg2": {"Vzz_1e21_V_per_m2": -0.69, "asymmetry": 0.49, "Vzz_axis": "at 20° to its shortest bond (to Pb)", "isotope": "25Mg", "quadrupole_coupling_size_MHz": 3.3, "highest_NQR_line_MHz": 0.949}, "Mg3": {"Vzz_1e21_V_per_m2": -0.86, "asymmetry": 0.61, "Vzz_axis": "at 17° to its shortest bond (to Pb)", "isotope": "25Mg", "quadrupole_coupling_size_MHz": 4.15, "highest_NQR_line_MHz": 1.17}, "Pb1": {"Vzz_1e21_V_per_m2": 6.62, "asymmetry": 0.7}, "Pb2": {"Vzz_1e21_V_per_m2": 41.6, "asymmetry": 0.31}}}, "ground_state": {"method": "r²SCAN", "program": "dft", "energy_above_hull_meV_per_atom": 11, "magnetic_order": "none"}, "notes_on_the_results": {"notes": ["At Ra, Pb1 and Pb2, a coarser mesh of k-points may change the gradient by up to a quarter, or by 0.04 × 10²¹ V/m² where it is small.", "Where the asymmetry is near 1, Vzz's sign and axis say little.", "The remaining notes are on the crystal's structure and ground state.", "Spin–orbit coupling takes the ground state's density of states at the Fermi level from 0.25 to 0.34 per eV per atom."]}, "run_times": {"this_property": ["r²SCAN single point with electric field gradients, 2 runs (12 atoms): 24 s (240 k-points) and 39 s (560 k-points) on 16 vCPUs (Intel Xeon)."]}}